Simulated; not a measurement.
{"formula": "C4H6BF4LiO2", "space_group": "P2_12_12_1", "property": "relaxed structure and formation energy", "method": {"name": "r²SCAN+rVV10", "program": "dft", "known_error": "On molecular and organic crystals with hydrogen in our tests, none with a Hubbard U, it put 14 formation energies 0.1 eV per atom below their measured enthalpies, and made volumes 5% too small, on average. Its competing phases and elements may have used any of our builds. Put on one zero, their energies agreed within 0.13 meV per atom in nine of ten, but about one magnetic run in fifty ended in another state."}, "notes": ["The hull is built from a list of measured and predicted phases of these elements, in the same method. Most of those were relaxed by a learned potential and then loosely by DFT, which in a few left the potential's cell as it was.", "The formation energy leaves out zero-point energy, which matters with so much hydrogen.", "An organic compound can lie far above the hull and still keep, since its bonds change only over high barriers.", "The groups are judged by their atoms' distances, and leave out bonds to metals.", "A label such as H1 counts that element's sites, in the structure's order.", "Our list of phases has no other structure of this formula, so none was compared.", "The gap in r²SCAN+rVV10 is typically 20 to 30% too narrow, by our tests."], "structure": {"cell": {"a": 4.941, "b": 9.708, "c": 14.284}, "sites": [["Li", "4a", 0.0743, 0.0991, 0.0636], ["H", "4a", 0.1, 0.4896, 0.0781], ["H", "4a", 0.1111, 0.3255, 0.275], ["H", "4a", 0.1755, 0.9063, 0.8953], ["H", "4a", 0.1793, 0.6634, 0.8745], ["H", "4a", 0.236, 0.5516, 0.1861], ["H", "4a", 0.2348, 0.0844, 0.2758], ["B", "4a", 0.0778, 0.251, 0.8704], ["C", "4a", 0.0992, 0.8078, 0.0978], ["C", "4a", 0.104, 0.5756, 0.127], ["C", "4a", 0.1483, 0.2824, 0.3444], ["C", "4a", 0.1763, 0.1258, 0.3437], ["O", "4a", 0.1891, 0.9174, 0.0699], ["O", "4a", 0.2282, 0.6912, 0.0779], ["F", "4a", 0.1338, 0.1527, 0.9405], ["F", "4a", 0.1526, 0.2025, 0.7841], ["F", "4a", 0.202, 0.7796, 0.6276], ["F", "4a", 0.2789, 0.6271, 0.3926]], "relaxed_in": "r²SCAN+rVV10", "before_relaxation": {"source": "a measured one from the Crystallography Open Database", "space_group": "P2_12_12_1", "cell": {"a": 5.064, "b": 9.946, "c": 14.692}, "sites": [["Li", "4a", 0.0912, 0.1041, 0.0647], ["H", "4a", 0.106, 0.516, 0.0831], ["H", "4a", 0.113, 0.3295, 0.2836], ["H", "4a", 0.19, 0.89, 0.8975], ["H", "4a", 0.199, 0.665, 0.8749], ["H", "4a", 0.22, 0.5688, 0.1794], ["H", "4a", 0.233, 0.0937, 0.2874], ["B", "4a", 0.0943, 0.2453, 0.8736], ["C", "4a", 0.096, 0.8144, 0.0992], ["C", "4a", 0.0978, 0.587, 0.123], ["C", "4a", 0.146, 0.2868, 0.3451], ["C", "4a", 0.1705, 0.1354, 0.3451], ["O", "4a", 0.1795, 0.9221, 0.0732], ["O", "4a", 0.225, 0.702, 0.0792], ["F", "4a", 0.1308, 0.1506, 0.9425], ["F", "4a", 0.1577, 0.1914, 0.7915], ["F", "4a", 0.1699, 0.7864, 0.6259], ["F", "4a", 0.2484, 0.6431, 0.3931]]}}, "values": {"formation_energy_eV_per_atom": -1.355, "energy_above_hull_meV_per_atom": 111, "cohesive_energy_eV_per_atom": 4.8, "band_gap_eV": 6.11, "gap_is_direct": false, "least_direct_gap_eV": 6.12, "density_g_per_cm3": 1.74, "volume_Å3_per_atom": 9.52, "magnetic_order": "none", "covalent_groups_of_non_metals_per_formula_unit": {"C4H6O2": 1, "BF4": 1}, "dimensions_of_bonding": 1, "is_polar": false, "nearest_neighbours_Å": {"H–C": 1.08, "C–O": 1.22, "B–F": 1.37, "Li–O": 1.86}, "neighbours": {"Li": "1 O at 1.86 Å and 3 F (2 at 1.86 and 1 at 1.87 Å) [LiOF₃ tetrahedron, angles 101 to 115°]", "H1, H2, H3, H4, H5 and H6": "1 C at 1.08 to 1.09 Å", "B": "4 F (1 at 1.37 and 3 at 1.41 Å)", "C1": "2 O at 1.22 and 1.33 Å (120° apart) and 1 C at 1.50 Å", "C2": "2 H at 1.09 Å (110° apart), 1 O at 1.46 Å and 1 C at 1.53 Å (O–C–C 106°)", "C3 and C4": "2 H at 1.08 to 1.09 Å (108 to 109° apart) and 2 C at 1.50 to 1.53 Å (C–C–C 104°)", "O1": "1 C at 1.22 Å and 1 Li at 1.86 Å", "O2": "2 C at 1.33 and 1.46 Å (111° apart)", "F1, F3 and F4": "1 B at 1.41 Å and 1 Li at 1.86 to 1.87 Å", "F2": "1 B at 1.37 Å"}, "lowest_mixture_of_other_formulas": [{"formula": "H2BOF3·H2O", "space_group": "P2_1/c", "share_of_atoms": 0.556, "formation_energy_eV_per_atom": -1.934, "structure_is_from": "the Materials Project"}, {"formula": "C", "share_of_atoms": 0.194}, {"formula": "CH4", "space_group": "I-43m", "share_of_atoms": 0.139, "formation_energy_eV_per_atom": -0.258, "structure_is_from": "the Materials Project"}, {"formula": "LiF", "space_group": "Fm-3m", "share_of_atoms": 0.111, "formation_energy_eV_per_atom": -3.201, "structure_is_from": "the Materials Project"}], "energy_above_that_mixture_meV_per_atom": 111}, "measured": ["Measured at 110 K: a = 5.064 Å, b = 9.946 Å and c = 14.692 Å (Seo et al., The Journal of Physical Chemistry C, 2014; COD 1518229). The relaxed volume is 7.4% smaller. In the measured cell, the relaxed fractional coordinates put every atom but H within 0.23 Å of its measured place, and every H within 0.28 Å. A measured place of H is often rough, above all where it was found with X-rays, which hardly see H and put it too near the atom that it is bonded to.", "Measured: volume 10.28 Å³/atom (110 K, diffraction)."], "notes_on_the_results": {"notes": ["DFT reaches this structure both by itself and after a learned potential has taken the relaxation's first steps. No distortion of lower symmetry was looked for, except any that an order of spins or orbitals brings, so the crystal may be unstable against one.", "Its volume ends 7% smaller than in the measured structure from which it began. The calculation leaves out thermal and zero-point expansion.", "Through its 1 O and 3 F, Li shares corners with 3 B. Through its 4 F, B shares corners with 3 Li. That count leaves out C.", "The strongest bonds, judged by their lengths, form chains, and the shortest contact between those is H–F at 2.43 Å. Between atoms other than H it is C–F at 2.93 Å.", "The formation energy is relative to bcc Li, H₂ molecules, α-rhombohedral B, graphite, O₂ molecules and F₂ molecules.", "The relaxed crystal is itself among the listed phases, and the Materials Project or the COD lists a sample in its space group.", "No moments survive from a start with parallel spins.", "The band gap is indirect, from a point near k = (0.2, 0, 0) to a point near k = (0.39, 0, 0). At their nearest, the two edges' k-points lie 0.24 Å⁻¹ apart. The least direct gap lies at a point near k = (0.36, 0, 0). Here k is in the reciprocal axes of the conventional cell."]}, "run_times": {"relaxation_and_ground_state": ["The learned potential PET-MAD, first guess at the structure, which DFT may not use (72 atoms): 23 s on 4 vCPUs (Intel Xeon).", "r²SCAN+rVV10 single point, 2 runs (72 atoms, 16 k-points, spin-polarised): 24 to 25 s each on 16 vCPUs (AMD EPYC).", "r²SCAN+rVV10 relaxation, 3 runs (72 atoms): from 32 s (60 k-points, 2 steps) to 49 s (16 k-points, 13 steps) on 16 vCPUs (AMD EPYC), summing to 1.9 min.", "r²SCAN+rVV10 single point with band energies, 2 runs (72 atoms, 16 k-points): 32 s (bands at 38 k-points) and 32 s (bands at 33 k-points) on 16 vCPUs (AMD EPYC).", "Together these used 63 vCPU-minutes."]}}